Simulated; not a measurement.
{"formula": "Ca2Ag4ZnAl3", "space_group": "P-4m2", "property": "optical response and colour of a metal", "method": {"name": "r²SCAN", "program": "dft", "known_error": "In our tests on 21 metals, its reflectance near 633 nm missed the measured one by 4 percentage points in the median, but by 19 to 28 in copper, TiN and AuAl₂, and in an earlier test by 38 in VN."}, "notes": ["The spectrum is that of independent particles, without local fields or spin–orbit coupling. The free electrons' damping isn't calculated, but taken as 0.1 eV. The transitions between bands are smeared by 0.1 eV, and their lifetimes, which would smooth peaks and dips, are left out.", "A reflectance is a flat surface's at normal incidence, and the colour is that of its mirror reflection in daylight. They and ε are means over polarisations. The film is free-standing and has that mean ε, and the sunlight is AM1.5G. The sphere is far smaller than the wavelength, and a value for a range is a mean over photon energy.", "r²SCAN puts the filled d bands of Ag too high, so any transitions from them begin too low, in a true metal by some tenths of an eV.", "The lowest plasmon is taken as the first energy at which ε₁ rises through zero with an ε₂ under 2, or under 5 if that zero is sharp. The strongest peak of energy loss can lie far higher. Over 8 eV ε₁ often grazes zero, so the plasmon can be many eV wide, and another zero could have counted. Its energy hasn't been tested against measurement."], "values": {"unscreened_plasma_energy_of_free_electrons_eV": 6.12, "least_unscreened_plasma_energy_over_polarisations_eV": 5.68, "polarisation_of_plasmon_and_onset": "across c", "lowest_plasmon_eV": 9.64, "interband_onset_eV": null, "reflectance_percent": {"450 nm": 72, "550 nm": 76, "633 nm": 79, "650 nm": 79}, "permittivity_at_633_nm": {"ε1": -17, "ε2": 10}, "interband_ε2": {"0.5 eV": 74, "0.75 eV": 40, "1 eV": 22, "1.25 eV": 21, "1.5 eV": 17, "2 eV": 9.1, "3 eV": 3.5, "5 eV": 4.5}, "plasmonic_quality_−ε1/ε2_at_633_nm": 1.6, "colour_CIELAB": {"L*": 90, "a*": 0, "b*": 5, "C*": 5}, "sunlight_absorbed_by_an_opaque_piece_percent": 22, "daylight_through_a_10_nm_film_percent": 38, "width_of_hyperbolic_range_eV": 0.0, "absorption_of_a_small_sphere_in_water_um2_per_um3": {"400 to 700 nm": 32, "700 to 1350 nm": 3.1}, "mean_interband_ε2_from_800_to_2500_nm": 32}, "structure": {"cell": {"a": 4.366, "c": 10.831}, "sites": [["Ca", "2g", 0, 0.5, 0.2506], ["Ag", "1a", 0, 0, 0], ["Ag", "1b", 0.5, 0.5, 0], ["Ag", "2g", 0, 0.5, 0.6344], ["Zn", "1c", 0.5, 0.5, 0.5], ["Al", "1d", 0, 0, 0.5], ["Al", "2g", 0, 0.5, 0.8685]], "relaxed_in": "r²SCAN", "starting_structure": "a calculated one from the Alexandria database"}, "ground_state": {"method": "r²SCAN", "program": "dft", "energy_above_hull_meV_per_atom": 73, "magnetic_order": "none"}, "notes_on_the_results": {"notes": ["The free electrons' plasma energy is 6.12 eV (6.3 across c and 5.7 along c). The plasmon is given for light polarised across c, where the crystal conducts best. With the transitions between bands, the lowest plasmon lies at 9.64 eV, where that polarisation's ε₁ rises through zero and ε₂, with the free electrons' part, is 1.4. By axis, the lowest plasmons are: none under 8 eV across c and 3.29 eV along c.", "Up to 8 eV, the mean ε₂ of the transitions between bands has a local peak of 5.6 at 4.3 eV. For light polarised across c, the ε₂ of the transitions between bands is already over 1 at 0.3 eV, the lowest energy that is looked at, so no onset is given. A clear window, in which it stays under 1 just above the plasmon, is looked for only where the plasmon lies under 5 eV.", "At 633 nm, depending on the polarisation, it reflects 77% across c and 84% along c, a contrast of 8 points by the unrounded values.", "Between 0.5 and 5 eV, a small sphere of it in water absorbs with its most prominent peak at 3.00 eV, where its cross-section for each volume is 86 μm² per μm³ and ε is −3.1 + 2.7i for the polarisation that absorbs most. The sphere's plasmon needs ε₁ near −3.5 and a small ε₂.", "From 3.30 eV to 3.55 eV, ε₁ is negative for one polarisation and positive for another. But to count as hyperbolic it has to be larger in size than ε₂ in both, and no such range is 0.05 eV wide. Within that stretch it comes nearest at 3.40 eV, where ε is −2.8 + 4.1i across c and 1.1 + 5.0i along c."]}, "run_times": {"this_property": ["r²SCAN single point with independent-particle optics (10 atoms, 294 k-points, 147-point k-mesh for the optics, 133 bands, k·p interpolation between the k-points): 67 s on 4 vCPUs (AMD EPYC)."]}}